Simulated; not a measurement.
{"material": "amorphous SiO₂/largely crystalline HfO₂ with an oxide layer of La", "family": "dipole layers between amorphous silica and largely crystalline hafnia", "design": {"dopant": "La", "codopant": null, "share": 50}, "added_cations_1e14_per_cm2": {"La": 7.26}, "method": "Learned potentials made this structure. NEP89 quenched the two films, and PET-MAD relaxed them, and then, with every mass set to 25 u, melted the middle of the stack at 5000 K, held it at 3200 K for 4.5 ps, cooled it to 1400 K in 9 ps and then to 100 K, and relaxed it. r²SCAN at 500 eV (PAW, Γ point, dipole correction) then relaxed it for up to 12 steps, towards 0.12 eV/Å. Atoms tagged 0 stayed where the potentials put them, and those tagged 2 moved as one body. The undoped stacks' and crystalline oxides' values were calculated beforehand in the DFT code, with the same PAW files. A threshold shift is the vacuum step of a blank, which is the same stack with a layer of HfO₂, less this stack's.", "check_against_measurements": "This method missed its check: for six elements, differences between mean shifts were 0.32 V off, where 0.25 was allowed and predicting no change gives 0.44. That supports a large change's direction, and not its size. The other quantities are unchecked.", "limits": "There is no silicon channel, gate metal or fixed charge, and the layer was put at the interface by hand. The potentials have no explicit long-range electrostatics. PET-MAD's energies favour large dipoles more than r²SCAN's do, so it probably exaggerates differences between layers. The slab's free faces can set its gap. The melt's height is fixed by an assumed volume for each oxide, which the added thickness mostly repeats.", "note": "This is one small glass. Its step scatters from glass to glass by 0.6 to 1.2 V, depending on the layer, so only the mean of many is a prediction. A state's shares are as the DFT code divides it among the atoms, and another division would give other shares.", "zero_of_the_shifts": "The blank only adds HfO₂ to HfO₂, which should shift nothing, yet its vacuum step lies 0.26 ± 0.05 V from that of the stack with no layer, for an unknown cause. So the zero of these shifts is unsure by about that much, and those from the blank were mostly more negative than the measured ones.", "threshold_shift_of_all_cells_V": {"mean": -0.573, "standard_error": 0.06, "cells": 127, "mean_from_the_stack_with_no_layer": -0.309}, "r2SCAN": {"vacuum_step_hafnia_less_silica_eV": -0.565, "slab_gap_eV": 4.219, "highest_filled_state_shares": {"O": 0.95, "Si": 0.0, "Hf": 0.05, "La": 0.0}, "lowest_empty_state_shares": {"O": 0.28, "Si": 0.0, "Hf": 0.21, "La": 0.5}, "threshold_shift_V": -0.451, "largest_force_left_eV_per_angstrom": 0.089, "dopants": {"La": {"effective_coordination_number": 5.31, "oxygen_bond_angstrom": 2.443, "share_of_its_oxygens_on_Si": 0.32, "share_of_its_oxygens_on_Hf": 0.71}}, "Si_O_Si_bridges": 43, "oxygens_on_one_Si": 10, "O_O_bonds": 0}, "structure_from_the_learned_potentials": {"cell_angstrom": [10.5, 10.5, 30.0], "elements": "O Si O O O Si Si Si Si O O Si O O O O Si O O O O O O Si O Si O O O O O Si O O O O Si O O Si O O Si O Si Si O O O Si Si Si Si O Si Si O Si O O O Si Si O O O O O O O O O O Hf O O O Hf Hf Hf O O O Hf O O O O Hf Hf Hf Hf O Hf Hf O O O O O Hf Hf O O O Hf Hf Hf O O O O O O O Hf O O O O O O O Hf O O Hf Hf Hf O O Hf O O O O Hf O O O O O O Hf O La O O O La La La La O La La O O O La O O O O", "tags": "10011101111111000001100011010111011110101011100001010001110100000111000122221112212121111111212211222121222122221112111221121212211122112211221211111111111111111111", "positions_angstrom": [[4.439, 9.379, 12.282], [4.524, 10.298, 6.047], [1.972, 4.996, 6.593], [3.235, 10.377, 10.132], [1.354, 4.86, 10.305], [3.368, 8.04, 18.121], [3.104, 3.962, 7.163], [0.066, 5.048, 11.239], [5.768, 9.051, 11.368], [0.694, 8.282, 10.802], [8.038, 6.711, 12.949], [0.522, 8.815, 12.363], [3.714, 1.154, 12.51], [7.308, 3.084, 10.758], [4.598, 0.019, 7.685], [3.506, 0.895, 5.384], [0.924, 6.164, 7.058], [7.426, 4.479, 6.44], [9.435, 8.549, 8.757], [9.745, 3.649, 11.15], [6.996, 9.986, 11.831], [1.912, 10.171, 6.988], [0.801, 6.593, 8.627], [9.848, 1.529, 6.391], [0.486, 5.268, 12.752], [6.855, 6.283, 12.026], [3.828, 8.836, 5.823], [8.702, 1.465, 12.309], [4.62, 3.964, 6.496], [4.802, 7.712, 17.387], [2.87, 2.91, 10.848], [10.376, 7.464, 9.649], [3.237, 8.404, 8.341], [2.261, 7.712, 16.974], [5.752, 5.356, 12.857], [3.891, 5.318, 10.996], [3.19, 10.298, 11.755], [7.57, 10.186, 7.64], [8.186, 3.742, 13.326], [2.565, 8.672, 6.867], [9.592, 9.641, 12.338], [9.697, 3.078, 6.798], [8.476, 3.039, 11.918], [5.92, 7.526, 11.675], [4.14, 5.245, 12.577], [2.15, 1.126, 6.266], [9.974, 0.565, 7.704], [9.91, 5.659, 6.674], [6.497, 2.114, 7.027], [2.855, 4.397, 10.153], [7.138, 0.727, 6.456], [8.506, 0.037, 11.572], [8.919, 4.444, 7.146], [8.658, 4.427, 8.764], [4.135, 9.626, 8.97], [7.318, 4.326, 9.688], [5.47, 9.215, 9.787], [2.899, 2.566, 12.439], [6.092, 4.233, 8.642], [1.786, 9.885, 12.39], [2.488, 2.455, 7.162], [8.942, 10.105, 8.522], [6.124, 3.7, 7.099], [1.508, 7.546, 6.384], [8.492, 1.073, 5.612], [7.144, 5.628, 10.594], [8.732, 0.226, 9.996], [9.707, 6.287, 10.559], [3.309, 4.565, 8.628], [6.03, 0.002, 5.511], [0.724, 1.404, 5.534], [3.951, 3.67, 13.1], [3.694, 2.819, 22.798], [5.444, 3.936, 23.08], [0.197, 5.346, 22.598], [5.437, 5.307, 24.549], [3.368, 9.69, 18.427], [6.006, 5.481, 17.268], [7.263, 5.136, 20.464], [7.197, 1.353, 24.189], [7.195, 0.096, 22.607], [1.687, 1.025, 19.764], [1.943, 0.057, 24.561], [3.117, 0.673, 16.874], [7.191, 8.07, 22.79], [8.858, 9.3, 21.037], [0.032, 3.897, 18.647], [3.921, 1.939, 15.384], [0.524, 1.94, 18.401], [3.632, 10.378, 20.442], [3.992, 3.28, 19.056], [0.163, 10.033, 20.393], [3.682, 5.347, 22.598], [6.737, 8.908, 16.754], [8.948, 3.935, 23.083], [8.941, 5.31, 24.55], [2.605, 2.64, 17.684], [9.609, 0.875, 19.294], [8.949, 0.057, 24.559], [5.444, 0.058, 24.563], [5.442, 9.188, 23.09], [4.027, 5.904, 20.547], [3.691, 0.095, 22.606], [4.518, 5.244, 18.681], [0.196, 2.82, 22.8], [3.688, 6.598, 24.183], [1.945, 3.937, 23.086], [9.18, 4.331, 17.138], [0.196, 0.098, 22.602], [0.19, 8.072, 22.793], [5.448, 2.5, 24.609], [1.937, 7.75, 24.613], [0.183, 8.475, 19.153], [4.611, 1.481, 19.726], [3.274, 9.933, 15.334], [3.696, 1.35, 24.189], [7.528, 4.65, 15.933], [8.963, 4.229, 20.992], [7.06, 9.494, 18.709], [1.947, 2.5, 24.616], [5.442, 7.748, 24.611], [10.477, 3.648, 15.635], [5.9, 6.765, 20.482], [7.189, 6.6, 24.179], [2.593, 4.421, 20.348], [7.187, 5.346, 22.594], [5.148, 0.289, 14.75], [8.942, 9.188, 23.086], [0.196, 1.349, 24.19], [1.998, 9.322, 21.052], [5.471, 0.246, 16.773], [7.166, 8.414, 20.361], [7.198, 2.821, 22.796], [8.938, 7.75, 24.61], [10.004, 6.162, 16.793], [8.781, 2.217, 17.108], [1.94, 9.188, 23.086], [3.69, 8.071, 22.799], [5.32, 9.342, 20.935], [5.409, 4.146, 20.88], [1.941, 5.308, 24.56], [8.946, 2.5, 24.616], [8.44, 6.785, 20.15], [0.19, 6.602, 24.183], [1.648, 2.581, 13.405], [6.095, 3.561, 14.598], [3.175, 6.093, 13.483], [3.067, 7.339, 19.546], [1.049, 0.687, 16.816], [2.28, 3.763, 15.29], [10.432, 8.428, 16.984], [9.198, 1.3, 15.086], [9.574, 5.914, 14.298], [0.501, 7.966, 13.714], [3.744, 7.615, 15.061], [6.988, 1.473, 18.497], [7.56, 4.59, 18.548], [8.503, 9.758, 16.187], [7.245, 7.054, 17.016], [0.09, 5.767, 20.162], [5.792, 8.888, 14.895], [4.724, 5.229, 15.742], [6.829, 1.337, 14.542], [5.527, 3.109, 17.734]]}, "structure_after_r2SCAN": {"cell_angstrom": [10.5, 10.5, 30.0], "elements": "O Si O O O Si Si Si Si O O Si O O O O Si O O O O O O Si O Si O O O O O Si O O O O Si O O Si O O Si O Si Si O O O Si Si Si Si O Si Si O Si O O O Si Si O O O O O O O O O O Hf O O O Hf Hf Hf O O O Hf O O O O Hf Hf Hf Hf O Hf Hf O O O O O Hf Hf O O O Hf Hf Hf O O O O O O O Hf O O O O O O O Hf O O Hf Hf Hf O O Hf O O O O Hf O O O O O O Hf O La O O O La La La La O La La O O O La O O O O", "tags": "10011101111111000001100011010111011110101011100001010001110100000111000122221112212121111111212211222121222122221112111221121212211122112211221211111111111111111111", "positions_angstrom": [[4.418, 9.413, 12.239], [4.524, 10.298, 6.047], [1.972, 4.996, 6.593], [3.248, 10.431, 10.097], [1.238, 4.704, 10.149], [3.596, 8.579, 18.043], [3.104, 3.962, 7.163], [0.077, 5.034, 11.207], [5.76, 9.092, 11.34], [0.762, 8.341, 10.746], [7.926, 6.878, 12.885], [0.569, 8.94, 12.276], [3.787, 1.234, 12.494], [7.246, 3.124, 10.773], [4.598, 0.019, 7.685], [3.506, 0.895, 5.384], [0.924, 6.164, 7.058], [7.426, 4.479, 6.44], [9.435, 8.549, 8.757], [9.674, 3.693, 11.168], [6.995, 9.997, 11.836], [1.912, 10.171, 6.988], [0.801, 6.593, 8.627], [9.848, 1.529, 6.391], [0.605, 5.291, 12.684], [6.796, 6.35, 11.954], [3.828, 8.836, 5.823], [8.665, 1.519, 12.296], [4.62, 3.964, 6.496], [5.045, 8.24, 17.323], [2.92, 2.944, 10.832], [10.403, 7.491, 9.649], [3.237, 8.404, 8.341], [2.483, 8.182, 16.923], [5.701, 5.403, 12.748], [3.665, 5.473, 11.004], [3.223, 10.394, 11.718], [7.57, 10.186, 7.64], [8.196, 3.846, 13.337], [2.565, 8.672, 6.867], [9.617, 9.692, 12.243], [9.697, 3.078, 6.798], [8.402, 3.099, 11.94], [5.825, 7.542, 11.533], [4.073, 5.367, 12.552], [2.15, 1.126, 6.266], [9.974, 0.565, 7.704], [9.91, 5.659, 6.674], [6.497, 2.114, 7.027], [2.794, 4.415, 10.13], [7.138, 0.727, 6.456], [8.489, 0.086, 11.556], [8.919, 4.444, 7.146], [8.658, 4.427, 8.764], [4.135, 9.626, 8.97], [7.316, 4.344, 9.683], [5.495, 9.287, 9.759], [2.918, 2.624, 12.426], [6.092, 4.233, 8.642], [1.791, 10.047, 12.317], [2.488, 2.455, 7.162], [8.942, 10.105, 8.522], [6.124, 3.7, 7.099], [1.508, 7.546, 6.384], [8.492, 1.073, 5.612], [7.184, 5.672, 10.555], [8.695, 0.259, 9.974], [9.75, 6.332, 10.59], [3.309, 4.565, 8.628], [6.03, 0.002, 5.511], [0.724, 1.404, 5.534], [3.891, 3.799, 13.062], [4.05, 3.519, 22.684], [5.8, 4.635, 22.965], [0.553, 6.046, 22.483], [5.793, 6.006, 24.434], [3.613, 10.222, 18.342], [6.257, 6.155, 17.19], [7.611, 5.79, 20.366], [7.553, 2.052, 24.075], [7.551, 0.796, 22.493], [1.979, 1.613, 19.524], [2.299, 0.756, 24.447], [3.279, 1.16, 16.764], [7.548, 8.77, 22.676], [9.195, 9.921, 20.919], [0.261, 4.479, 18.481], [4.058, 2.353, 15.264], [0.734, 2.509, 18.246], [3.962, 11.0, 20.318], [4.136, 3.894, 18.808], [0.476, 10.626, 20.23], [4.038, 6.046, 22.484], [6.947, 9.477, 16.631], [9.304, 4.634, 22.968], [9.297, 6.009, 24.435], [2.773, 3.253, 17.471], [9.87, 1.47, 19.193], [9.306, 0.757, 24.445], [5.801, 0.757, 24.448], [5.798, 9.887, 22.975], [4.383, 6.487, 20.445], [4.047, 0.795, 22.491], [4.766, 5.814, 18.571], [0.553, 3.519, 22.686], [4.044, 7.297, 24.069], [2.301, 4.637, 22.972], [9.309, 4.854, 17.067], [0.552, 0.797, 22.487], [0.546, 8.771, 22.679], [5.804, 3.199, 24.494], [2.293, 8.45, 24.498], [0.492, 9.089, 18.981], [4.819, 2.149, 19.54], [3.413, 10.335, 15.308], [4.052, 2.05, 24.075], [7.702, 5.246, 15.829], [9.317, 4.895, 20.878], [7.355, 10.1, 18.567], [2.303, 3.199, 24.502], [5.798, 8.447, 24.497], [10.492, 4.075, 15.458], [6.217, 7.416, 20.328], [7.545, 7.3, 24.064], [2.874, 5.016, 20.258], [7.543, 6.045, 22.479], [5.238, 0.674, 14.613], [9.298, 9.887, 22.971], [0.552, 2.048, 24.075], [2.33, 9.996, 20.935], [5.62, 0.717, 16.668], [7.51, 9.04, 20.222], [7.554, 3.52, 22.681], [9.294, 8.449, 24.496], [10.214, 6.61, 16.535], [8.869, 2.784, 17.011], [2.296, 9.887, 22.972], [4.046, 8.77, 22.685], [5.674, 10.033, 20.801], [5.769, 4.833, 20.805], [2.297, 6.007, 24.445], [9.302, 3.2, 24.502], [8.775, 7.414, 19.964], [0.546, 7.301, 24.068], [1.634, 2.597, 13.352], [6.112, 3.932, 14.811], [3.218, 6.215, 13.576], [3.327, 7.886, 19.482], [1.212, 1.28, 16.643], [2.208, 4.131, 15.04], [10.586, 8.868, 16.819], [9.33, 1.842, 14.943], [9.616, 6.21, 14.147], [0.589, 8.108, 13.633], [3.94, 7.962, 14.995], [7.126, 2.041, 18.382], [7.759, 5.151, 18.459], [8.716, 10.264, 15.998], [7.568, 7.672, 17.0], [0.484, 6.347, 20.026], [5.949, 9.31, 14.8], [5.007, 5.92, 15.664], [6.88, 1.735, 14.476], [5.689, 3.71, 17.455]]}, "run_times": ["melt and quench of 2 cells with the learned potential PET-MAD, 64 runs (164 atoms): 2,375 to 5,383 s each on 4 vCPUs (AMD EPYC, Intel Xeon).", "r²SCAN relaxation, 128 runs (164 atoms): 133 to 978 s each on 16 vCPUs (AMD EPYC, Intel Xeon).", "HSE06 single point, 4 runs (164 atoms): 462 to 799 s each on 16 vCPUs (AMD EPYC, Intel Xeon)."]}